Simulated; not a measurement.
{"formula": "Ba5Nb2O10", "space_group": "Cmc2_1", "property": "band gap under pressure", "method": {"name": "r²SCAN, from cells of slightly less and more volume with the shape and atoms relaxed, at 0 K", "program": "dft", "known_error": "In our tests of r²SCAN on nine mostly stiff crystals without moments, the gap's dE/d ln V was on average 1.0 eV from the measured one and its dE/dP 7 meV per GPa, though a soft crystal's error per GPa can be many times that."}, "notes": ["The remaining notes are on the crystal's structure and ground state.", "In a wide-gap oxide of Ti, V, Nb, Ta, Mo or W, the gap in r²SCAN is typically 0 to 15% below the measured edge of absorption, by our tests."], "caution": "Some of these results are doubtful; see the notes after them.", "values": {"gap_slope_with_pressure_meV_per_GPa": -53.2, "gap_slope_with_log_volume_eV": 3.68, "least_direct_gap_slope_with_log_volume_eV": 3.13, "hydrostatic_bulk_modulus_GPa": 69.2}, "structure": {"cell": {"a": 6.045, "b": 10.602, "c": 18.196}, "sites": [["Ba", "4a", 0, -0.0048, 0], ["Ba", "4a", 0, 0.0039, 0.2698], ["Ba", "4a", 0, 0.3111, 0.6572], ["Ba", "4a", 0, 0.3244, 0.8837], ["Ba", "4a", 0, 0.3476, 0.1123], ["Nb", "4a", 0, 0.3408, 0.4664], ["Nb", "4a", 0, 0.3357, 0.3053], ["O", "4a", 0, 0.071, 0.6358], ["O", "4a", 0, 0.1931, 0.397], ["O", "4a", 0, 0.477, 0.2432], ["O", "4a", 0, 0.5127, 0.503], ["O", "8b", 0.2218, 0.4071, 0.3807], ["O", "8b", 0.2289, 0.2373, 0.2602], ["O", "8b", 0.2398, 0.2848, 0.5247]], "relaxed_in": "r²SCAN", "starting_structure": "a calculated one from the Materials Project"}, "ground_state": {"method": "r²SCAN", "program": "dft", "energy_above_hull_meV_per_atom": 17, "band_gap_eV": 3.2, "magnetic_order": "none"}, "notes_on_the_results": {"notes": ["With 2% less and more volume (steps of 0.02 in ln V), and the shape and atoms relaxed, the pressure changes by +1.46 and −1.30 GPa, which is a bulk modulus of 69.2 GPa. Each 1% of volume changes a by 0.36%, b by 0.50% and c by 0.15%.", "The r²SCAN gap changes by −75 meV when squeezed and by +73 meV when stretched, so dE/d ln V is 3.68 eV and dE/dP is −53.2 meV per GPa.", "The least direct gap changes by −61 meV when squeezed and by +64 meV when stretched, so its dE/d ln V is 3.13 eV and its dE/dP is −45.2 meV per GPa.", "Its elastic constants didn't settle whether the structure is mechanically stable, and these results are for it with its symmetry kept."]}, "run_times": {"this_property": ["r²SCAN relaxation in a fixed cell, 8 runs (34 atoms, 72 k-points): from 45 s (4 steps) to 77 s (6 steps) on 16 vCPUs (AMD EPYC), summing to 8.0 min.", "r²SCAN single point with band energies, 3 runs (34 atoms, 24 k-points): from 23 s (bands at 31 k-points) to 25 s (bands at 32 k-points) on 16 vCPUs (AMD EPYC), summing to 72 s.", "Together these used 2.5 vCPU-hours."]}}